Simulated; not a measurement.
{"material": "amorphous Al₀.₈Hf₀.₂O₁.₆ on 4H-SiC", "family": "amorphous insulators on GaN and silicon carbide", "design": {"channel": "4H-SiC", "host": "Al", "guest": "Hf", "share": 0.2, "nitrogen": 0}, "what": "one periodic stack of amorphous Al₀.₈Hf₀.₂O₁.₆ and 4H-SiC(0001), with two interfaces", "formula": "Al32Hf8C120H24O76Si120", "method": "Quenched from the melt with the learned potential PET-MAD, and partly relaxed in r²SCAN with the channel's inner planes held. The barriers use this stack's line-up, HSE06 edges for the channel, and dielectric-dependent PBE0 edges for the vibrating glass. The channel is two mirrored halves, whose backs are capped with hydrogen and face each other across a gap.", "check_against_measurements": {"summary": "Barriers for holes were compared with 18 photoemission values from three groups, mostly of simple oxides on GaN. A change of insulator within one group's values was 0.63 eV off, against 1.03 eV for predicting no change, but among the metal oxides alone it was hardly better than predicting no change. Barriers for electrons failed the same check (1.6 eV off, no better than no change), and oxynitrides, the interface's own dipole and the other properties are unchecked.", "properties": {"barrier for holes": {"bar": "missed, with an error in a change of 0.63 eV, where 0.5 was allowed and predicting no change gives 1.03", "least_change_taken_as_resolved": "0.65 eV"}}, "failed": {"barrier for electrons": "an error in a change of 1.63 eV, against a bar of 0.50 and 1.60 for predicting no change"}}, "known_limit": "Against 12 measured cases on GaN and SiC, ten of this method's conduction edges were within about 0.8 eV, as often high as low. MgO's was about 3 eV too low, and that of an oxide of Al and Ti 1.5 eV too high. So a change in the barrier for electrons between insulators was no better than predicting none.", "caveats": ["By our own rule, a cell is partly crystallised if its cations' strongest Bragg peak is over half a perfect crystal's. Glassy ones have 0.15 to 0.4 of it, and some lie between.", "The hybrid's gaps of these glasses can miss those of real films by about 2 eV either way. Silica's is 9.9 eV against a measured 8.9 (Afanas'ev and Stesmans, 2000), and MgO's barriers on GaN are 2.3 eV for holes and 0.1 for electrons, against a measured 1.2 and 2.8 (Supardan and colleagues, 2019)."], "against_photoemission": "This very pair wasn't compared. In the check's Al₂O₃ on 4H-SiC, the insulator's conduction edge over the channel's valence edge is 0.82 eV below one group's measured value, and the barrier for holes is 0.71 eV above one group's measured value. This design may miss by another amount.", "quench_ps": 13.8, "partly_crystallised": false, "strongest_bragg_peak_of_the_cations": 0.225, "barriers_ev": {"electrons": 1.446, "holes": 2.495}, "r2scan_gap_at_one_k_point_ev": 2.638, "largest_force_left_ev_angstrom": 0.057, "structure_from_learned_potential": {"lattice_angstrom": [[9.228, 5.328, 0.0], [-9.228, 5.328, 0.0], [0.0, 0.0, 44.842]], "sites_fractional": [["Si", 0.0031, 0.5057, 0.6095], ["Si", 0.1717, 0.8456, 0.6129], ["Si", 0.9979, 0.0048, 0.6114], ["Si", 0.1666, 0.3401, 0.6105], ["Si", 0.3361, 0.6719, 0.61], ["Si", 0.3354, 0.1769, 0.6137], ["Si", 0.5035, 0.5096, 0.6099], ["Si", 0.669, 0.8376, 0.6098], ["Si", 0.4977, 0.0019, 0.6134], ["Si", 0.672, 0.3397, 0.6106], ["Si", 0.8362, 0.6722, 0.6102], ["Si", 0.8348, 0.1731, 0.6112], ["C", 0.1704, 0.6762, 0.5979], ["C", 0.336, 0.0104, 0.5985], ["C", 0.1675, 0.1717, 0.5987], ["C", 0.3337, 0.5044, 0.5966], ["C", 0.5016, 0.8379, 0.5972], ["C", 0.5016, 0.3392, 0.5986], ["C", 0.669, 0.6714, 0.5959], ["C", 0.8341, 0.0056, 0.597], ["C", 0.6657, 0.1682, 0.5981], ["C", 0.8368, 0.5058, 0.5963], ["C", 0.0043, 0.8413, 0.5976], ["C", 0.0011, 0.3375, 0.596], ["Si", 0.1674, 0.6689, 0.5552], ["Si", 0.3338, 0.0024, 0.5558], ["Si", 0.1669, 0.167, 0.5555], ["Si", 0.3331, 0.5007, 0.5546], ["Si", 0.5002, 0.8344, 0.555], ["Si", 0.4998, 0.3336, 0.5554], ["Si", 0.6669, 0.6672, 0.5544], ["Si", 0.8335, 0.0009, 0.5549], ["Si", 0.6661, 0.1662, 0.5555], ["Si", 0.8338, 0.5009, 0.5546], ["Si", 0.0013, 0.835, 0.5553], ["Si", 0.9999, 0.3336, 0.5545], ["C", 0.1667, 0.5, 0.5411], ["C", 0.3333, 0.8333, 0.5411], ["C", 0.1667, 1.0, 0.5411], ["C", 0.3333, 0.3333, 0.5411], ["C", 0.5, 0.6667, 0.5411], ["C", 0.5, 0.1667, 0.5411], ["C", 0.6667, 0.5, 0.5411], ["C", 0.8333, 0.8333, 0.5411], ["C", 0.6667, 1.0, 0.5411], ["C", 0.8333, 0.3333, 0.5411], ["C", 0.0, 0.6667, 0.5411], ["C", 0.0, 0.1667, 0.5411], ["Si", 0.1667, 0.5, 0.4988], ["Si", 0.3333, 0.8333, 0.4988], ["Si", 0.1667, 1.0, 0.4988], ["Si", 0.3333, 0.3333, 0.4988], ["Si", 0.5, 0.6667, 0.4988], ["Si", 0.5, 0.1667, 0.4988], ["Si", 0.6667, 0.5, 0.4988], ["Si", 0.8333, 0.8333, 0.4988], ["Si", 0.6667, 1.0, 0.4988], ["Si", 0.8333, 0.3333, 0.4988], ["Si", 0.0, 0.6667, 0.4988], ["Si", 0.0, 0.1667, 0.4988], ["C", 0.1667, 0.6667, 0.4848], ["C", 0.3333, 0.0, 0.4848], ["C", 0.1667, 0.1667, 0.4848], ["C", 0.3333, 0.5, 0.4848], ["C", 0.5, 0.8333, 0.4848], ["C", 0.5, 0.3333, 0.4848], ["C", 0.6667, 0.6667, 0.4848], ["C", 0.8333, 0.0, 0.4848], ["C", 0.6667, 0.1667, 0.4848], ["C", 0.8333, 0.5, 0.4848], ["C", 0.0, 0.8333, 0.4848], ["C", 0.0, 0.3333, 0.4848], ["Si", 0.1667, 0.6667, 0.4427], ["Si", 0.3333, 0.0, 0.4427], ["Si", 0.1667, 0.1667, 0.4427], ["Si", 0.3333, 0.5, 0.4427], ["Si", 0.5, 0.8333, 0.4427], ["Si", 0.5, 0.3333, 0.4427], ["Si", 0.6667, 0.6667, 0.4427], ["Si", 0.8333, 0.0, 0.4427], ["Si", 0.6667, 0.1667, 0.4427], ["Si", 0.8333, 0.5, 0.4427], ["Si", 0.0, 0.8333, 0.4427], ["Si", 0.0, 0.3333, 0.4427], ["C", 1.0, 0.5, 0.4288], ["C", 0.1667, 0.8333, 0.4288], ["C", 0.0, 0.0, 0.4288], ["C", 0.1667, 0.3333, 0.4288], ["C", 0.3333, 0.6667, 0.4288], ["C", 0.3333, 0.1667, 0.4288], ["C", 0.5, 0.5, 0.4288], ["C", 0.6667, 0.8333, 0.4288], ["C", 0.5, 1.0, 0.4288], ["C", 0.6667, 0.3333, 0.4288], ["C", 0.8333, 0.6667, 0.4288], ["C", 0.8333, 0.1667, 0.4288], ["Si", 1.0, 0.5, 0.3865], ["Si", 0.1667, 0.8333, 0.3865], ["Si", 0.0, 0.0, 0.3865], ["Si", 0.1667, 0.3333, 0.3865], ["Si", 0.3333, 0.6667, 0.3865], ["Si", 0.3333, 0.1667, 0.3865], ["Si", 0.5, 0.5, 0.3865], ["Si", 0.6667, 0.8333, 0.3865], ["Si", 0.5, 1.0, 0.3865], ["Si", 0.6667, 0.3333, 0.3865], ["Si", 0.8333, 0.6667, 0.3865], ["Si", 0.8333, 0.1667, 0.3865], ["C", 0.1667, 0.6667, 0.3725], ["C", 0.3333, 0.0, 0.3725], ["C", 0.1667, 0.1667, 0.3725], ["C", 0.3333, 0.5, 0.3725], ["C", 0.5, 0.8333, 0.3725], ["C", 0.5, 0.3333, 0.3725], ["C", 0.6667, 0.6667, 0.3725], ["C", 0.8333, 0.0, 0.3725], ["C", 0.6667, 0.1667, 0.3725], ["C", 0.8333, 0.5, 0.3725], ["C", 0.0, 0.8333, 0.3725], ["C", 0.0, 0.3333, 0.3725], ["H", 0.1667, 0.6667, 0.3486], ["H", 0.3333, 0.0, 0.3486], ["H", 0.1667, 0.1667, 0.3486], ["H", 0.3333, 0.5, 0.3486], ["H", 0.5, 0.8333, 0.3486], ["H", 0.5, 0.3333, 0.3486], ["H", 0.6667, 0.6667, 0.3486], ["H", 0.8333, 0.0, 0.3486], ["H", 0.6667, 0.1667, 0.3486], ["H", 0.8333, 0.5, 0.3486], ["H", 0.0, 0.8333, 0.3486], ["H", 0.0, 0.3333, 0.3486], ["Si", 0.0012, 0.501, 0.0019], ["Si", 0.1687, 0.8347, 0.9986], ["Si", 0.003, 0.0048, 0.9997], ["Si", 0.168, 0.3359, 0.0004], ["Si", 0.3313, 0.665, 0.9985], ["Si", 0.331, 0.1673, 0.9976], ["Si", 0.4998, 0.5016, 0.9986], ["Si", 0.6716, 0.8311, 0.9998], ["Si", 0.507, 0.0048, 0.9968], ["Si", 0.6686, 0.3311, 0.0011], ["Si", 0.8315, 0.6591, 0.999], ["Si", 0.8348, 0.1685, 0.0031], ["C", 0.168, 0.6689, 0.0143], ["C", 0.3369, 0.0017, 0.0116], ["C", 0.1671, 0.167, 0.0144], ["C", 0.335, 0.5019, 0.0137], ["C", 0.503, 0.8339, 0.0112], ["C", 0.4999, 0.3332, 0.0123], ["C", 0.669, 0.6655, 0.0137], ["C", 0.8348, 0.9992, 0.0143], ["C", 0.6669, 0.1657, 0.0152], ["C", 0.8336, 0.4993, 0.015], ["C", 0.9988, 0.8329, 0.0116], ["C", 0.0015, 0.3351, 0.015], ["Si", 0.1673, 0.6675, 0.0561], ["Si", 0.3344, 0.0005, 0.0549], ["Si", 0.1669, 0.1665, 0.0561], ["Si", 0.3338, 0.5005, 0.0558], ["Si", 0.5003, 0.8335, 0.0551], ["Si", 0.4993, 0.3331, 0.0554], ["Si", 0.667, 0.6664, 0.056], ["Si", 0.8336, 0.9994, 0.0565], ["Si", 0.6659, 0.1661, 0.0567], ["Si", 0.8332, 0.5002, 0.0567], ["Si", 0.9997, 0.8332, 0.0554], ["Si", 0.0006, 0.334, 0.0568], ["C", 0.1667, 0.5, 0.0701], ["C", 0.3333, 0.8333, 0.0701], ["C", 0.1667, 1.0, 0.0701], ["C", 0.3333, 0.3333, 0.0701], ["C", 0.5, 0.6667, 0.0701], ["C", 0.5, 0.1667, 0.0701], ["C", 0.6667, 0.5, 0.0701], ["C", 0.8333, 0.8333, 0.0701], ["C", 0.6667, 1.0, 0.0701], ["C", 0.8333, 0.3333, 0.0701], ["C", 0.0, 0.6667, 0.0701], ["C", 0.0, 0.1667, 0.0701], ["Si", 0.1667, 0.5, 0.1123], ["Si", 0.3333, 0.8333, 0.1123], ["Si", 0.1667, 1.0, 0.1123], ["Si", 0.3333, 0.3333, 0.1123], ["Si", 0.5, 0.6667, 0.1123], ["Si", 0.5, 0.1667, 0.1123], ["Si", 0.6667, 0.5, 0.1123], ["Si", 0.8333, 0.8333, 0.1123], ["Si", 0.6667, 1.0, 0.1123], ["Si", 0.8333, 0.3333, 0.1123], ["Si", 0.0, 0.6667, 0.1123], ["Si", 0.0, 0.1667, 0.1123], ["C", 0.1667, 0.6667, 0.1264], ["C", 0.3333, 0.0, 0.1264], ["C", 0.1667, 0.1667, 0.1264], ["C", 0.3333, 0.5, 0.1264], ["C", 0.5, 0.8333, 0.1264], ["C", 0.5, 0.3333, 0.1264], ["C", 0.6667, 0.6667, 0.1264], ["C", 0.8333, 0.0, 0.1264], ["C", 0.6667, 0.1667, 0.1264], ["C", 0.8333, 0.5, 0.1264], ["C", 0.0, 0.8333, 0.1264], ["C", 0.0, 0.3333, 0.1264], ["Si", 0.1667, 0.6667, 0.1685], ["Si", 0.3333, 0.0, 0.1685], ["Si", 0.1667, 0.1667, 0.1685], ["Si", 0.3333, 0.5, 0.1685], ["Si", 0.5, 0.8333, 0.1685], ["Si", 0.5, 0.3333, 0.1685], ["Si", 0.6667, 0.6667, 0.1685], ["Si", 0.8333, 0.0, 0.1685], ["Si", 0.6667, 0.1667, 0.1685], ["Si", 0.8333, 0.5, 0.1685], ["Si", 0.0, 0.8333, 0.1685], ["Si", 0.0, 0.3333, 0.1685], ["C", 1.0, 0.5, 0.1824], ["C", 0.1667, 0.8333, 0.1824], ["C", 0.0, 0.0, 0.1824], ["C", 0.1667, 0.3333, 0.1824], ["C", 0.3333, 0.6667, 0.1824], ["C", 0.3333, 0.1667, 0.1824], ["C", 0.5, 0.5, 0.1824], ["C", 0.6667, 0.8333, 0.1824], ["C", 0.5, 1.0, 0.1824], ["C", 0.6667, 0.3333, 0.1824], ["C", 0.8333, 0.6667, 0.1824], ["C", 0.8333, 0.1667, 0.1824], ["Si", 1.0, 0.5, 0.2246], ["Si", 0.1667, 0.8333, 0.2246], ["Si", 0.0, 0.0, 0.2246], ["Si", 0.1667, 0.3333, 0.2246], ["Si", 0.3333, 0.6667, 0.2246], ["Si", 0.3333, 0.1667, 0.2246], ["Si", 0.5, 0.5, 0.2246], ["Si", 0.6667, 0.8333, 0.2246], ["Si", 0.5, 1.0, 0.2246], ["Si", 0.6667, 0.3333, 0.2246], ["Si", 0.8333, 0.6667, 0.2246], ["Si", 0.8333, 0.1667, 0.2246], ["C", 0.1667, 0.6667, 0.2387], ["C", 0.3333, 0.0, 0.2387], ["C", 0.1667, 0.1667, 0.2387], ["C", 0.3333, 0.5, 0.2387], ["C", 0.5, 0.8333, 0.2387], ["C", 0.5, 0.3333, 0.2387], ["C", 0.6667, 0.6667, 0.2387], ["C", 0.8333, 0.0, 0.2387], ["C", 0.6667, 0.1667, 0.2387], ["C", 0.8333, 0.5, 0.2387], ["C", 0.0, 0.8333, 0.2387], ["C", 0.0, 0.3333, 0.2387], ["H", 0.1667, 0.6667, 0.2625], ["H", 0.3333, 0.0, 0.2625], ["H", 0.1667, 0.1667, 0.2625], ["H", 0.3333, 0.5, 0.2625], ["H", 0.5, 0.8333, 0.2625], ["H", 0.5, 0.3333, 0.2625], ["H", 0.6667, 0.6667, 0.2625], ["H", 0.8333, 0.0, 0.2625], ["H", 0.6667, 0.1667, 0.2625], ["H", 0.8333, 0.5, 0.2625], ["H", 0.0, 0.8333, 0.2625], ["H", 0.0, 0.3333, 0.2625], ["O", 0.9946, 0.8199, 0.7987], ["Al", 0.7337, 0.2509, 0.8296], ["Hf", 0.3888, 0.719, 0.8718], ["O", 0.6711, 0.9329, 0.7508], ["Al", 0.8381, 0.4727, 0.9431], ["O", 0.1255, 0.205, 0.9095], ["O", 0.1636, 0.3314, 0.9647], ["Al", 0.5225, 0.6921, 0.6708], ["O", 0.4957, 0.5217, 0.6466], ["O", 0.1178, 0.165, 0.696], ["O", 0.8009, 0.4024, 0.8577], ["O", 0.998, 0.8459, 0.6918], ["Al", 0.2761, 0.3867, 0.7881], ["O", 0.161, 0.8273, 0.9621], ["Al", 0.8356, 0.5429, 0.8327], ["O", 0.9074, 0.2942, 0.8118], ["O", 0.7012, 0.3978, 0.8097], ["Al", 0.678, 0.7808, 0.763], ["O", 0.6392, 0.114, 0.7985], ["O", 0.0121, 0.4982, 0.6457], ["O", 0.8186, 0.7515, 0.7479], ["O", 0.8116, 0.8997, 0.8623], ["Al", 0.8686, 0.8579, 0.8259], ["Al", 0.8364, 0.0116, 0.9469], ["O", 0.4506, 0.4397, 0.804], ["O", 0.5779, 0.836, 0.888], ["Hf", 0.838, 0.3717, 0.6763], ["Al", 0.9928, 0.1004, 0.7276], ["O", 0.6932, 0.3499, 0.6462], ["O", 0.0754, 0.7412, 0.7415], ["O", 0.2828, 0.9035, 0.7049], ["Al", 0.3767, 0.4685, 0.8412], ["O", 0.169, 0.6557, 0.6881], ["O", 0.208, 0.9941, 0.835], ["O", 0.5475, 0.6188, 0.7452], ["O", 0.3102, 0.667, 0.7431], ["Al", 0.1654, 0.5007, 0.6708], ["O", 0.2015, 0.2, 0.7906], ["O", 0.3063, 0.5021, 0.8773], ["O", 0.4937, 0.826, 0.6919], ["O", 0.8404, 0.6861, 0.6458], ["Al", 0.8406, 0.8227, 0.6679], ["O", 0.8098, 0.6253, 0.9613], ["O", 0.5458, 0.3934, 0.6961], ["O", 0.8497, 0.0475, 0.6998], ["O", 0.9714, 0.055, 0.8205], ["O", 0.3304, 0.1985, 0.6525], ["Al", 0.6952, 0.1643, 0.9421], ["Al", 0.1629, 0.3236, 0.8812], ["O", 0.5232, 0.0698, 0.739], ["Al", 0.6672, 0.6544, 0.9439], ["O", 0.3308, 0.7892, 0.8367], ["Al", 0.5569, 0.3703, 0.7871], ["Al", 0.2665, 0.8013, 0.7415], ["O", 0.5378, 0.029, 0.9608], ["O", 0.9938, 0.5054, 0.9653], ["O", 0.8024, 0.6798, 0.843], ["Hf", 0.1858, 0.8198, 0.8172], ["Al", 0.732, 0.9989, 0.8783], ["O", 0.8499, 0.1867, 0.6478], ["Al", 0.9985, 0.8361, 0.76], ["Al", 0.541, 0.2411, 0.7217], ["O", 0.0308, 0.3753, 0.8692], ["Al", 0.4831, 0.0583, 0.7771], ["O", 0.7069, 0.8326, 0.9619], ["Al", 0.0536, 0.4394, 0.83], ["Al", 0.9897, 0.184, 0.6715], ["O", 0.0904, 0.0175, 0.7447], ["Al", 0.8995, 0.4053, 0.8888], ["Hf", 0.2006, 0.0289, 0.6864], ["O", 0.6817, 0.709, 0.6912], ["O", 0.1636, 0.3454, 0.6477], ["Hf", 0.1665, 0.6786, 0.9374], ["O", 0.1933, 0.868, 0.6498], ["O", 0.7737, 0.0626, 0.9162], ["O", 0.527, 0.6381, 0.8483], ["O", 0.0261, 0.5955, 0.8254], ["O", 0.6741, 0.8275, 0.6464], ["O", 0.3071, 0.1687, 0.9618], ["Al", 0.2696, 0.1779, 0.7554], ["O", 0.8296, 0.1562, 0.9664], ["O", 0.2246, 0.4705, 0.8155], ["Hf", 0.8275, 0.0866, 0.7939], ["O", 0.9716, 0.5629, 0.9126], ["O", 0.7743, 0.3122, 0.9173], ["O", 0.6251, 0.3947, 0.7491], ["O", 0.3105, 0.6596, 0.9626], ["O", 0.0134, 0.3509, 0.6905], ["O", 0.7422, 0.8549, 0.7983], ["Hf", 0.6933, 0.5698, 0.7204], ["Al", 0.0407, 0.7048, 0.7019], ["O", 0.2415, 0.2765, 0.8501], ["O", 0.3558, 0.5127, 0.6919], ["O", 0.6892, 0.6531, 0.9067], ["O", 0.6923, 0.327, 0.9649], ["O", 0.2864, 0.3731, 0.7492], ["O", 0.5143, 0.5257, 0.9628], ["O", 0.9397, 0.1615, 0.7579], ["O", 0.3087, 0.8931, 0.7777], ["O", 0.4241, 0.1873, 0.7781], ["O", 0.0014, 0.029, 0.9616], ["Al", 0.3335, 0.8271, 0.672], ["O", 0.7206, 0.1167, 0.854], ["Al", 0.1714, 0.1936, 0.9455], ["Al", 0.1593, 0.1234, 0.8264], ["Al", 0.4038, 0.379, 0.6734], ["O", 0.4749, 0.978, 0.6491], ["O", 0.271, 0.7498, 0.901], ["O", 0.3388, 0.6676, 0.6477], ["Hf", 0.6438, 0.007, 0.7128], ["Al", 0.683, 0.7152, 0.8715], ["O", 0.3454, 0.1672, 0.7193], ["Al", 0.3664, 0.5491, 0.7321], ["O", 0.8633, 0.5465, 0.7012], ["O", 0.6806, 0.2172, 0.701], ["O", 0.9814, 0.006, 0.6489]]}, "structure_after_r2scan": {"lattice_angstrom": [[9.228, 5.328, 0.0], [-9.228, 5.328, 0.0], [0.0, 0.0, 44.842]], "sites_fractional": [["Si", 0.0004, 0.5004, 0.61], ["Si", 0.1689, 0.84, 0.6128], ["Si", 0.9954, 0.9998, 0.6113], ["Si", 0.1642, 0.3346, 0.6104], ["Si", 0.3336, 0.6669, 0.6102], ["Si", 0.3324, 0.1713, 0.6134], ["Si", 0.501, 0.5046, 0.61], ["Si", 0.6664, 0.833, 0.6102], ["Si", 0.495, 0.9965, 0.6138], ["Si", 0.6697, 0.3353, 0.611], ["Si", 0.8337, 0.6681, 0.6105], ["Si", 0.8323, 0.168, 0.6111], ["C", 0.1678, 0.6711, 0.598], ["C", 0.3339, 0.0057, 0.5985], ["C", 0.1651, 0.1671, 0.5984], ["C", 0.3316, 0.5, 0.5966], ["C", 0.4995, 0.8337, 0.5974], ["C", 0.4997, 0.3351, 0.5986], ["C", 0.6666, 0.6674, 0.5961], ["C", 0.8317, 0.0011, 0.5971], ["C", 0.6633, 0.164, 0.5982], ["C", 0.8347, 0.5021, 0.5967], ["C", 0.0019, 0.8368, 0.5977], ["C", 0.999, 0.3334, 0.5961], ["Si", 0.1669, 0.6679, 0.5553], ["Si", 0.3335, 0.0016, 0.5558], ["Si", 0.1663, 0.1661, 0.5554], ["Si", 0.3328, 0.5, 0.5547], ["Si", 0.5, 0.8336, 0.5552], ["Si", 0.4996, 0.333, 0.5555], ["Si", 0.6665, 0.6665, 0.5546], ["Si", 0.8329, 0.0001, 0.5549], ["Si", 0.6656, 0.1654, 0.5556], ["Si", 0.8336, 0.5004, 0.5549], ["Si", 0.0009, 0.8343, 0.5553], ["Si", 0.9996, 0.333, 0.5546], ["C", 0.1667, 0.5, 0.5411], ["C", 0.3333, 0.8333, 0.5411], ["C", 0.1667, 1.0, 0.5411], ["C", 0.3333, 0.3333, 0.5411], ["C", 0.5, 0.6667, 0.5411], ["C", 0.5, 0.1667, 0.5411], ["C", 0.6667, 0.5, 0.5411], ["C", 0.8333, 0.8333, 0.5411], ["C", 0.6667, 1.0, 0.5411], ["C", 0.8333, 0.3333, 0.5411], ["C", 0.0, 0.6667, 0.5411], ["C", 0.0, 0.1667, 0.5411], ["Si", 0.1667, 0.5, 0.4988], ["Si", 0.3333, 0.8333, 0.4988], ["Si", 0.1667, 1.0, 0.4988], ["Si", 0.3333, 0.3333, 0.4988], ["Si", 0.5, 0.6667, 0.4988], ["Si", 0.5, 0.1667, 0.4988], ["Si", 0.6667, 0.5, 0.4988], ["Si", 0.8333, 0.8333, 0.4988], ["Si", 0.6667, 1.0, 0.4988], ["Si", 0.8333, 0.3333, 0.4988], ["Si", 0.0, 0.6667, 0.4988], ["Si", 0.0, 0.1667, 0.4988], ["C", 0.1667, 0.6667, 0.4848], ["C", 0.3333, 0.0, 0.4848], ["C", 0.1667, 0.1667, 0.4848], ["C", 0.3333, 0.5, 0.4848], ["C", 0.5, 0.8333, 0.4848], ["C", 0.5, 0.3333, 0.4848], ["C", 0.6667, 0.6667, 0.4848], ["C", 0.8333, 0.0, 0.4848], ["C", 0.6667, 0.1667, 0.4848], ["C", 0.8333, 0.5, 0.4848], ["C", 0.0, 0.8333, 0.4848], ["C", 0.0, 0.3333, 0.4848], ["Si", 0.1667, 0.6667, 0.4427], ["Si", 0.3333, 0.0, 0.4427], ["Si", 0.1667, 0.1667, 0.4427], ["Si", 0.3333, 0.5, 0.4427], ["Si", 0.5, 0.8333, 0.4427], ["Si", 0.5, 0.3333, 0.4427], ["Si", 0.6667, 0.6667, 0.4427], ["Si", 0.8333, 0.0, 0.4427], ["Si", 0.6667, 0.1667, 0.4427], ["Si", 0.8333, 0.5, 0.4427], ["Si", 0.0, 0.8333, 0.4427], ["Si", 0.0, 0.3333, 0.4427], ["C", 1.0, 0.5, 0.4288], ["C", 0.1667, 0.8333, 0.4288], ["C", 0.0, 0.0, 0.4288], ["C", 0.1667, 0.3333, 0.4288], ["C", 0.3333, 0.6667, 0.4288], ["C", 0.3333, 0.1667, 0.4288], ["C", 0.5, 0.5, 0.4288], ["C", 0.6667, 0.8333, 0.4288], ["C", 0.5, 1.0, 0.4288], ["C", 0.6667, 0.3333, 0.4288], ["C", 0.8333, 0.6667, 0.4288], ["C", 0.8333, 0.1667, 0.4288], ["Si", 1.0, 0.5, 0.3865], ["Si", 0.1667, 0.8333, 0.3865], ["Si", 0.0, 0.0, 0.3865], ["Si", 0.1667, 0.3333, 0.3865], ["Si", 0.3333, 0.6667, 0.3865], ["Si", 0.3333, 0.1667, 0.3865], ["Si", 0.5, 0.5, 0.3865], ["Si", 0.6667, 0.8333, 0.3865], ["Si", 0.5, 1.0, 0.3865], ["Si", 0.6667, 0.3333, 0.3865], ["Si", 0.8333, 0.6667, 0.3865], ["Si", 0.8333, 0.1667, 0.3865], ["C", 0.1667, 0.6667, 0.3725], ["C", 0.3333, 0.0, 0.3725], ["C", 0.1667, 0.1667, 0.3725], ["C", 0.3333, 0.5, 0.3725], ["C", 0.5, 0.8333, 0.3725], ["C", 0.5, 0.3333, 0.3725], ["C", 0.6667, 0.6667, 0.3725], ["C", 0.8333, 0.0, 0.3725], ["C", 0.6667, 0.1667, 0.3725], ["C", 0.8333, 0.5, 0.3725], ["C", 0.0, 0.8333, 0.3725], ["C", 0.0, 0.3333, 0.3725], ["H", 0.1667, 0.6667, 0.3486], ["H", 0.3333, 0.0, 0.3486], ["H", 0.1667, 0.1667, 0.3486], ["H", 0.3333, 0.5, 0.3486], ["H", 0.5, 0.8333, 0.3486], ["H", 0.5, 0.3333, 0.3486], ["H", 0.6667, 0.6667, 0.3486], ["H", 0.8333, 0.0, 0.3486], ["H", 0.6667, 0.1667, 0.3486], ["H", 0.8333, 0.5, 0.3486], ["H", 0.0, 0.8333, 0.3486], ["H", 0.0, 0.3333, 0.3486], ["Si", 0.9997, 0.4983, 0.002], ["Si", 0.1673, 0.8321, 0.9986], ["Si", 0.0015, 0.0018, 0.0003], ["Si", 0.167, 0.3333, 0.0004], ["Si", 0.3298, 0.6623, 0.9989], ["Si", 0.3301, 0.165, 0.9979], ["Si", 0.4988, 0.4994, 0.9989], ["Si", 0.6701, 0.8283, 0.0], ["Si", 0.5048, 0.0019, 0.9972], ["Si", 0.6675, 0.3291, 0.0012], ["Si", 0.8307, 0.6569, 0.9994], ["Si", 0.8332, 0.1655, 0.003], ["C", 0.1665, 0.6666, 0.0144], ["C", 0.3352, 0.9994, 0.0118], ["C", 0.1662, 0.165, 0.0145], ["C", 0.3337, 0.4994, 0.0138], ["C", 0.5017, 0.8314, 0.0114], ["C", 0.4991, 0.3313, 0.0124], ["C", 0.6681, 0.6634, 0.014], ["C", 0.8334, 0.9971, 0.0144], ["C", 0.6659, 0.1637, 0.0152], ["C", 0.8327, 0.497, 0.0151], ["C", 0.998, 0.8307, 0.0118], ["C", 0.0003, 0.3324, 0.0148], ["Si", 0.1669, 0.6669, 0.0561], ["Si", 0.334, 0.0, 0.0549], ["Si", 0.1667, 0.1662, 0.0561], ["Si", 0.3335, 0.4999, 0.0558], ["Si", 0.5002, 0.833, 0.055], ["Si", 0.4992, 0.3327, 0.0553], ["Si", 0.6669, 0.666, 0.056], ["Si", 0.8332, 0.999, 0.0565], ["Si", 0.6658, 0.1658, 0.0566], ["Si", 0.833, 0.4997, 0.0566], ["Si", 0.9995, 0.8328, 0.0554], ["Si", 0.0003, 0.3335, 0.0566], ["C", 0.1667, 0.5, 0.0701], ["C", 0.3333, 0.8333, 0.0701], ["C", 0.1667, 1.0, 0.0701], ["C", 0.3333, 0.3333, 0.0701], ["C", 0.5, 0.6667, 0.0701], ["C", 0.5, 0.1667, 0.0701], ["C", 0.6667, 0.5, 0.0701], ["C", 0.8333, 0.8333, 0.0701], ["C", 0.6667, 1.0, 0.0701], ["C", 0.8333, 0.3333, 0.0701], ["C", 0.0, 0.6667, 0.0701], ["C", 0.0, 0.1667, 0.0701], ["Si", 0.1667, 0.5, 0.1123], ["Si", 0.3333, 0.8333, 0.1123], ["Si", 0.1667, 1.0, 0.1123], ["Si", 0.3333, 0.3333, 0.1123], ["Si", 0.5, 0.6667, 0.1123], ["Si", 0.5, 0.1667, 0.1123], ["Si", 0.6667, 0.5, 0.1123], ["Si", 0.8333, 0.8333, 0.1123], ["Si", 0.6667, 1.0, 0.1123], ["Si", 0.8333, 0.3333, 0.1123], ["Si", 0.0, 0.6667, 0.1123], ["Si", 0.0, 0.1667, 0.1123], ["C", 0.1667, 0.6667, 0.1264], ["C", 0.3333, 0.0, 0.1264], ["C", 0.1667, 0.1667, 0.1264], ["C", 0.3333, 0.5, 0.1264], ["C", 0.5, 0.8333, 0.1264], ["C", 0.5, 0.3333, 0.1264], ["C", 0.6667, 0.6667, 0.1264], ["C", 0.8333, 0.0, 0.1264], ["C", 0.6667, 0.1667, 0.1264], ["C", 0.8333, 0.5, 0.1264], ["C", 0.0, 0.8333, 0.1264], ["C", 0.0, 0.3333, 0.1264], ["Si", 0.1667, 0.6667, 0.1685], ["Si", 0.3333, 0.0, 0.1685], ["Si", 0.1667, 0.1667, 0.1685], ["Si", 0.3333, 0.5, 0.1685], ["Si", 0.5, 0.8333, 0.1685], ["Si", 0.5, 0.3333, 0.1685], ["Si", 0.6667, 0.6667, 0.1685], ["Si", 0.8333, 0.0, 0.1685], ["Si", 0.6667, 0.1667, 0.1685], ["Si", 0.8333, 0.5, 0.1685], ["Si", 0.0, 0.8333, 0.1685], ["Si", 0.0, 0.3333, 0.1685], ["C", 1.0, 0.5, 0.1824], ["C", 0.1667, 0.8333, 0.1824], ["C", 0.0, 0.0, 0.1824], ["C", 0.1667, 0.3333, 0.1824], ["C", 0.3333, 0.6667, 0.1824], ["C", 0.3333, 0.1667, 0.1824], ["C", 0.5, 0.5, 0.1824], ["C", 0.6667, 0.8333, 0.1824], ["C", 0.5, 1.0, 0.1824], ["C", 0.6667, 0.3333, 0.1824], ["C", 0.8333, 0.6667, 0.1824], ["C", 0.8333, 0.1667, 0.1824], ["Si", 1.0, 0.5, 0.2246], ["Si", 0.1667, 0.8333, 0.2246], ["Si", 0.0, 0.0, 0.2246], ["Si", 0.1667, 0.3333, 0.2246], ["Si", 0.3333, 0.6667, 0.2246], ["Si", 0.3333, 0.1667, 0.2246], ["Si", 0.5, 0.5, 0.2246], ["Si", 0.6667, 0.8333, 0.2246], ["Si", 0.5, 1.0, 0.2246], ["Si", 0.6667, 0.3333, 0.2246], ["Si", 0.8333, 0.6667, 0.2246], ["Si", 0.8333, 0.1667, 0.2246], ["C", 0.1667, 0.6667, 0.2387], ["C", 0.3333, 0.0, 0.2387], ["C", 0.1667, 0.1667, 0.2387], ["C", 0.3333, 0.5, 0.2387], ["C", 0.5, 0.8333, 0.2387], ["C", 0.5, 0.3333, 0.2387], ["C", 0.6667, 0.6667, 0.2387], ["C", 0.8333, 0.0, 0.2387], ["C", 0.6667, 0.1667, 0.2387], ["C", 0.8333, 0.5, 0.2387], ["C", 0.0, 0.8333, 0.2387], ["C", 0.0, 0.3333, 0.2387], ["H", 0.1667, 0.6667, 0.2625], ["H", 0.3333, 0.0, 0.2625], ["H", 0.1667, 0.1667, 0.2625], ["H", 0.3333, 0.5, 0.2625], ["H", 0.5, 0.8333, 0.2625], ["H", 0.5, 0.3333, 0.2625], ["H", 0.6667, 0.6667, 0.2625], ["H", 0.8333, 0.0, 0.2625], ["H", 0.6667, 0.1667, 0.2625], ["H", 0.8333, 0.5, 0.2625], ["H", 0.0, 0.8333, 0.2625], ["H", 0.0, 0.3333, 0.2625], ["O", 0.9802, 0.7939, 0.798], ["Al", 0.7191, 0.2243, 0.8299], ["Hf", 0.3794, 0.6956, 0.8715], ["O", 0.6621, 0.913, 0.7506], ["Al", 0.835, 0.4656, 0.9428], ["O", 0.1136, 0.1876, 0.9103], ["O", 0.1618, 0.326, 0.9646], ["Al", 0.5164, 0.6809, 0.6706], ["O", 0.4904, 0.5132, 0.6469], ["O", 0.112, 0.15, 0.6962], ["O", 0.7899, 0.3798, 0.8577], ["O", 0.991, 0.8338, 0.692], ["Al", 0.2613, 0.3616, 0.788], ["O", 0.1598, 0.8221, 0.9621], ["Al", 0.8206, 0.5178, 0.8323], ["O", 0.8923, 0.2667, 0.8122], ["O", 0.6846, 0.3701, 0.8101], ["Al", 0.6646, 0.7576, 0.7624], ["O", 0.6245, 0.0864, 0.7987], ["O", 0.0071, 0.4878, 0.6462], ["O", 0.8059, 0.7293, 0.7476], ["O", 0.8015, 0.879, 0.862], ["Al", 0.8542, 0.8328, 0.8254], ["Al", 0.8348, 0.0056, 0.9468], ["O", 0.436, 0.4147, 0.804], ["O", 0.57, 0.8093, 0.888], ["Hf", 0.8311, 0.3551, 0.6761], ["Al", 0.9847, 0.082, 0.7272], ["O", 0.6881, 0.3411, 0.6466], ["O", 0.0643, 0.7216, 0.7406], ["O", 0.2757, 0.8887, 0.7048], ["Al", 0.3635, 0.4435, 0.841], ["O", 0.162, 0.6423, 0.6884], ["O", 0.1923, 0.9672, 0.8348], ["O", 0.5341, 0.5966, 0.7447], ["O", 0.2957, 0.6426, 0.7437], ["Al", 0.1597, 0.487, 0.6715], ["O", 0.1893, 0.1756, 0.7906], ["O", 0.2927, 0.4788, 0.8772], ["O", 0.4856, 0.8115, 0.6924], ["O", 0.8363, 0.681, 0.646], ["Al", 0.8328, 0.8146, 0.6684], ["O", 0.8086, 0.6214, 0.9618], ["O", 0.5318, 0.3754, 0.6959], ["O", 0.8424, 0.0283, 0.6991], ["O", 0.9572, 0.0292, 0.8195], ["O", 0.3244, 0.1881, 0.652], ["Al", 0.6891, 0.1551, 0.9423], ["Al", 0.1495, 0.3011, 0.881], ["O", 0.5169, 0.0524, 0.7391], ["Al", 0.6658, 0.648, 0.9442], ["O", 0.3138, 0.7614, 0.8367], ["Al", 0.5434, 0.3468, 0.787], ["Al", 0.2537, 0.7776, 0.7406], ["O", 0.5328, 0.024, 0.9613], ["O", 0.9913, 0.5012, 0.9653], ["O", 0.7909, 0.6567, 0.843], ["Hf", 0.1719, 0.7945, 0.8165], ["Al", 0.7205, 0.9766, 0.8786], ["O", 0.8458, 0.1773, 0.6478], ["Al", 0.9865, 0.8141, 0.7594], ["Al", 0.5316, 0.2226, 0.7216], ["O", 0.0185, 0.3545, 0.8691], ["Al", 0.4705, 0.0347, 0.7769], ["O", 0.7066, 0.8276, 0.9622], ["Al", 0.0392, 0.4152, 0.8296], ["Al", 0.9856, 0.1703, 0.6712], ["O", 0.0788, 0.9968, 0.7447], ["Al", 0.8926, 0.3916, 0.8887], ["Hf", 0.1949, 0.0137, 0.6859], ["O", 0.6727, 0.6946, 0.6914], ["O", 0.1608, 0.3358, 0.6478], ["Hf", 0.1632, 0.671, 0.9379], ["O", 0.1882, 0.858, 0.6498], ["O", 0.7643, 0.0459, 0.916], ["O", 0.5156, 0.61, 0.849], ["O", 0.0108, 0.5699, 0.8247], ["O", 0.6694, 0.8201, 0.6469], ["O", 0.3055, 0.1647, 0.9622], ["Al", 0.2583, 0.1546, 0.7555], ["O", 0.8251, 0.1489, 0.9662], ["O", 0.2102, 0.4446, 0.8156], ["Hf", 0.8124, 0.0605, 0.7929], ["O", 0.9672, 0.5514, 0.9121], ["O", 0.7706, 0.3013, 0.9176], ["O", 0.6134, 0.3754, 0.749], ["O", 0.3076, 0.6549, 0.963], ["O", 0.0072, 0.3354, 0.6908], ["O", 0.7262, 0.8286, 0.798], ["Hf", 0.6817, 0.5499, 0.7197], ["Al", 0.0298, 0.6886, 0.701], ["O", 0.2268, 0.2507, 0.8502], ["O", 0.3439, 0.4971, 0.6917], ["O", 0.6869, 0.6376, 0.9072], ["O", 0.6906, 0.3233, 0.965], ["O", 0.2733, 0.35, 0.749], ["O", 0.5128, 0.5221, 0.9632], ["O", 0.9285, 0.1404, 0.7575], ["O", 0.2967, 0.8697, 0.7771], ["O", 0.4118, 0.1639, 0.7781], ["O", 0.999, 0.0243, 0.9622], ["Al", 0.3276, 0.8148, 0.6719], ["O", 0.7006, 0.0906, 0.8548], ["Al", 0.1678, 0.186, 0.9461], ["Al", 0.1445, 0.0977, 0.8262], ["Al", 0.3934, 0.3666, 0.6728], ["O", 0.4697, 0.9683, 0.6494], ["O", 0.2697, 0.7326, 0.9014], ["O", 0.3353, 0.6599, 0.6479], ["Hf", 0.6369, 0.9913, 0.7128], ["Al", 0.6724, 0.6953, 0.8719], ["O", 0.3363, 0.1469, 0.7198], ["Al", 0.3525, 0.5261, 0.7321], ["O", 0.8534, 0.5299, 0.7008], ["O", 0.6725, 0.2014, 0.7009], ["O", 0.9785, 0.9994, 0.6488]]}, "definitions": "The barrier for holes is the channel's valence edge less the insulator's, and that for electrons is the insulator's conduction edge less the channel's. By our own rule, the glass's valence edge passes over one filled level for every 20 anions, which in oxides usually puts it 0.2 to 0.7 eV under the highest, and with nitrogen can put it further. Its conduction edge passes over up to as many empty levels that are spread over fewer than ten atoms.", "run_times": ["r²SCAN and HSE06 on the channel's crystal (8 atoms): 8 s on 16 vCPUs (Intel Xeon).", "melt, quench and vibrations of the glass with PET-MAD, 6 runs (117 atoms): 940 to 1,363 s each on 4 vCPUs (Intel Xeon).", "r²SCAN relaxation of the glass in the DFT code, 6 runs (117 atoms): 84 to 136 s each on 16 vCPUs (AMD EPYC).", "levels of the glass in the DFT code, once with HSE06 and twice with dielectric-dependent PBE0, 6 runs (117 atoms): 218 to 411 s each on 16 vCPUs (AMD EPYC).", "melt and quench of the insulator on the channel with PET-MAD, 10 runs (284 atoms): 934 to 4,664 s each on 16 vCPUs (AMD EPYC, Intel Xeon).", "r²SCAN relaxation of the stack in the DFT code, 10 runs (380 atoms): 167 to 525 s each on 16 vCPUs (AMD EPYC)."]}